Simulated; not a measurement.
{"formula": "Sc2RuB6", "space_group": "Pbam", "property": "relaxed structure and formation energy", "method": {"name": "r²SCAN", "program": "dft", "known_error": "On alloys and other crystals with few anions or none in our tests, it missed measured formation enthalpies by 0.05 eV per atom and volumes by 1.5% on average. Its competing phases and elements may have used any of our builds. Put on one zero, their energies agreed within 0.13 meV per atom in nine of ten, but about one magnetic run in fifty ended in another state."}, "notes": ["A learned potential took the relaxation's first steps, and DFT finished it. No distortion of lower symmetry was looked for, except any that an order of spins or orbitals brings, so the crystal may be unstable against one.", "The hull is built from a list of measured and predicted phases of these elements, in the same method. Most of those were relaxed by a learned potential and then loosely by DFT, which in a few left the potential's cell as it was.", "In our tests the cohesive energies of 22 transition metals missed by 0.4 eV per atom on average, and a compound carries its elements' errors in proportion.", "The states at the Fermi level are averaged over about 0.1 eV.", "A label such as Sc1 counts that element's sites, in the structure's order.", "The formation energy is relative to hcp Sc (ferromagnetic in r²SCAN, unlike the real metal; the moments lower that metal by about 40 meV per Sc atom), hcp Ru and α-rhombohedral B.", "Our list of phases has no other structure of this formula, so none was compared."], "structure": {"cell": {"a": 8.848, "b": 11.155, "c": 3.477}, "sites": [["Sc", "4g", 0.056, 0.1269, 0], ["Sc", "4g", 0.1821, 0.4144, 0], ["Ru", "4g", 0.1385, 0.6797, 0], ["B", "4h", 0.0204, 0.2872, 0.5], ["B", "4h", 0.0535, 0.565, 0.5], ["B", "4h", 0.1028, 0.9718, 0.5], ["B", "4h", 0.1299, 0.8175, 0.5], ["B", "4h", 0.2065, 0.2359, 0.5], ["B", "4h", 0.2486, 0.0787, 0.5]], "relaxed_in": "r²SCAN", "before_relaxation": {"source": "a calculated one from the Open Quantum Materials Database", "space_group": "Pbam", "cell": {"a": 8.854, "b": 11.161, "c": 3.482}, "sites": [["Sc", "4g", 0.056, 0.1268, 0], ["Sc", "4g", 0.1819, 0.4141, 0], ["Ru", "4g", 0.1386, 0.6797, 0], ["B", "4h", 0.0204, 0.2872, 0.5], ["B", "4h", 0.0536, 0.5648, 0.5], ["B", "4h", 0.1023, 0.9721, 0.5], ["B", "4h", 0.13, 0.8178, 0.5], ["B", "4h", 0.2062, 0.236, 0.5], ["B", "4h", 0.2482, 0.0784, 0.5]]}}, "values": {"formation_energy_eV_per_atom": -0.837, "energy_above_hull_meV_per_atom": 0, "cohesive_energy_eV_per_atom": 6.56, "band_gap_eV": 0.0, "states_at_fermi_level_per_eV_per_atom": 0.1, "unenhanced_sommerfeld_coefficient_mJ_per_K2_per_mol_of_atoms": 0.23, "density_g_per_cm3": 4.95, "volume_Å3_per_atom": 9.53, "magnetic_order": "none", "dimensions_of_bonding": 3, "is_polar": false, "nearest_neighbours_Å": {"B–B": 1.71, "Ru–B": 2.27, "Sc–B": 2.47}, "neighbours": {"Sc1": "12 B at 2.47 to 2.51 Å, 2 Ru at 2.76 and 2.77 Å and 6 Sc at 3.00 to 3.48 Å", "Sc2": "14 B at 2.60 to 2.72 Å, 3 Ru (1 at 2.98, 1 at 3.02 and 1 at 3.06 Å) and 5 Sc at 3.31 to 3.48 Å", "Ru": "10 B at 2.27 to 2.32 Å and 5 Sc at 2.76 to 3.06 Å", "B1, B2, B4 and B5": "3 B at 1.71 to 1.79 Å, 2 Ru at 2.27 to 2.32 Å and 4 Sc at 2.47 to 2.72 Å", "B3": "3 B (1 at 1.74, 1 at 1.76 and 1 at 1.93 Å) and 6 Sc (4 at 2.49 and 2 at 2.66 Å)", "B6": "3 B (2 at 1.76 and 1 at 1.79 Å), 2 Ru at 2.30 Å and 4 Sc (2 at 2.49 and 2 at 2.60 Å)"}, "shortest_distances_of_other_pairs_Å": {"Ru–Ru": 3.48}, "lowest_mixture_of_other_formulas": [{"formula": "ScRuB4", "space_group": "Pbam", "share_of_atoms": 0.667, "formation_energy_eV_per_atom": -0.681, "structure_is_by_analogy": true}, {"formula": "ScB2", "space_group": "P6/mmm", "share_of_atoms": 0.333, "formation_energy_eV_per_atom": -0.903, "structure_is_from": "the Materials Project"}], "energy_above_that_mixture_meV_per_atom": -83}, "notes_on_the_results": {"notes": ["The relaxed crystal is itself among the listed phases, one from OQMD.", "No lower state came from starting with parallel spins."]}, "run_times": {"relaxation_and_ground_state": ["The learned potential PET-MAD, first guess at the structure, which DFT may not use (36 atoms): 13 s on 4 vCPUs (AMD EPYC).", "r²SCAN single point (36 atoms, 32 k-points, spin-polarised): 33 s on 4 vCPUs (AMD EPYC).", "r²SCAN single point, 4 runs (36 atoms): from 11 s (96 k-points, light settings) to 25 s (96 k-points, spin-polarised, light settings) on 16 vCPUs (AMD EPYC), summing to 66 s.", "r²SCAN relaxation (36 atoms, 126 k-points, 5 steps): 21 s on 16 vCPUs (AMD EPYC).", "r²SCAN single point with band energies (36 atoms, 144 k-points, bands at 156 k-points): 31 s on 16 vCPUs (AMD EPYC).", "Together these used 35 vCPU-minutes."]}}